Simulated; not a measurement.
{"material": "amorphous Ba₂P₂O₇ on 4H-SiC", "family": "amorphous insulators on GaN and silicon carbide", "design": {"channel": "4H-SiC", "host": "P", "guest": "Ba", "share": 0.5, "nitrogen": 0}, "what": "one cell of amorphous Ba₂P₂O₇", "formula": "Ba18O63P18", "method": "Quenched from the melt with the learned potential PET-MAD, which also gave the vibrations, and relaxed with its cell in r²SCAN (our DFT code). The gap with vibrations is from one snapshot, so its difference from the gap at rest is noisy. A gap is at Γ. It passes over one filled level for every 20 anions, and up to as many empty ones that are spread over fewer than ten atoms. The optical permittivity is from r²SCAN in VASP.", "check_against_measurements": {"summary": "Barriers for holes were compared with 18 photoemission values from three groups, mostly of simple oxides on GaN. A change of insulator within one group's values was 0.63 eV off, against 1.03 eV for predicting no change, but among the metal oxides alone it was hardly better than predicting no change. Barriers for electrons failed the same check (1.6 eV off, no better than no change), and oxynitrides, the interface's own dipole and the other properties are unchecked.", "properties": {"barrier for holes": {"bar": "missed, with an error in a change of 0.63 eV, where 0.5 was allowed and predicting no change gives 1.03", "least_change_taken_as_resolved": "0.65 eV"}}, "failed": {"barrier for electrons": "an error in a change of 1.63 eV, against a bar of 0.50 and 1.60 for predicting no change"}}, "known_limit": "Against 12 measured cases on GaN and SiC, ten of this method's conduction edges were within about 0.8 eV, as often high as low. MgO's was about 3 eV too low, and that of an oxide of Al and Ti 1.5 eV too high. So a change in the barrier for electrons between insulators was no better than predicting none.", "caveats": ["By our own rule, a cell is partly crystallised if its cations' strongest Bragg peak is over half a perfect crystal's. Glassy ones have 0.15 to 0.4 of it, and some lie between.", "The hybrid's gaps of these glasses can miss those of real films by about 2 eV either way. Silica's is 9.9 eV against a measured 8.9 (Afanas'ev and Stesmans, 2000), and MgO's barriers on GaN are 2.3 eV for holes and 0.1 for electrons, against a measured 1.2 and 2.8 (Supardan and colleagues, 2019)."], "quench_ps": 13.8, "partly_crystallised": false, "density_g_cm3": 3.909, "optical_permittivity_zz": 2.552, "gap_ev": {"r2scan": 5.135, "hse06": 6.132, "dielectric_dependent_pbe0": 8.237, "dielectric_dependent_pbe0_with_vibrations": 7.84}, "cations": {"Ba": {"anions_around": 7.222, "median_bond_angstrom": 2.778}, "P": {"anions_around": 4.0, "median_bond_angstrom": 1.528}}, "largest_force_left_ev_angstrom": 0.033, "structure_from_learned_potential": {"lattice_angstrom": [[11.982, 0.0, 0.0], [0.0, 11.982, 0.0], [0.0, 0.0, 11.982]], "sites_fractional": [["P", 0.0236, 0.9449, 0.5145], ["P", 0.1016, 0.2305, 0.1628], ["O", 0.6923, 0.4389, 0.8051], ["Ba", 0.625, 0.3885, 0.5943], ["Ba", 0.0014, 0.2422, 0.4939], ["O", 0.12, 0.9161, 0.5939], ["P", 0.5777, 0.3326, 0.2903], ["Ba", 0.5161, 0.074, 0.7208], ["O", 0.4248, 0.4856, 0.7193], ["O", 0.5728, 0.8434, 0.6714], ["P", 0.6295, 0.6127, 0.1325], ["O", 0.7694, 0.5548, 0.6486], ["O", 0.0116, 0.2531, 0.25], ["Ba", 0.8651, 0.1, 0.1299], ["O", 0.4758, 0.322, 0.2175], ["O", 0.151, 0.1965, 0.6487], ["O", 0.8334, 0.7246, 0.2344], ["P", 0.6989, 0.175, 0.4296], ["O", 0.9762, 0.5059, 0.0503], ["O", 0.0706, 0.9963, 0.4056], ["Ba", 0.958, 0.6214, 0.552], ["P", 0.4747, 0.8277, 0.5881], ["O", 0.237, 0.4876, 0.3209], ["O", 0.6846, 0.3409, 0.2211], ["O", 0.3157, 0.7301, 0.9196], ["O", 0.6444, 0.6339, 0.2666], ["O", 0.3755, 0.9759, 0.2335], ["O", 0.2803, 0.1264, 0.8007], ["Ba", 0.6168, 0.3645, 0.0015], ["O", 0.7296, 0.5424, 0.0956], ["P", 0.7552, 0.6865, 0.3272], ["O", 0.3675, 0.8715, 0.6456], ["Ba", 0.5448, 0.7717, 0.8848], ["O", 0.5026, 0.9761, 0.9582], ["Ba", 0.0413, 0.8082, 0.2722], ["P", 0.4088, 0.3768, 0.7839], ["P", 0.985, 0.3876, 0.0117], ["P", 0.5767, 0.0689, 0.0052], ["O", 0.0773, 0.1263, 0.0955], ["Ba", 0.8517, 0.7058, 0.9992], ["O", 0.9461, 0.0313, 0.5717], ["O", 0.7561, 0.0193, 0.7435], ["P", 0.9864, 0.4502, 0.7741], ["P", 0.3442, 0.8525, 0.2258], ["Ba", 0.2745, 0.6482, 0.6903], ["P", 0.0621, 0.8651, 0.9736], ["O", 0.0003, 0.8275, 0.8705], ["O", 0.3921, 0.3924, 0.9086], ["O", 0.5205, 0.5501, 0.1202], ["O", 0.5906, 0.2135, 0.358], ["O", 0.7799, 0.2731, 0.4402], ["O", 0.0597, 0.6082, 0.332], ["O", 0.7475, 0.0739, 0.368], ["O", 0.7353, 0.8973, 0.9164], ["O", 0.8853, 0.525, 0.8235], ["O", 0.9458, 0.3721, 0.6864], ["P", 0.7577, 0.5423, 0.7742], ["Ba", 0.7484, 0.9262, 0.5542], ["O", 0.2977, 0.8437, 0.0976], ["O", 0.2935, 0.3255, 0.7315], ["P", 0.7662, 0.0097, 0.8685], ["O", 0.8728, 0.0601, 0.9147], ["O", 0.4439, 0.776, 0.2347], ["O", 0.2535, 0.8218, 0.3083], ["O", 0.0757, 0.532, 0.7419], ["O", 0.7094, 0.7811, 0.3967], ["O", 0.5075, 0.1737, 0.0175], ["O", 0.1283, 0.7531, 0.0197], ["O", 0.6504, 0.1432, 0.5436], ["O", 0.6477, 0.0404, 0.106], ["O", 0.6667, 0.0999, 0.9087], ["O", 0.0224, 0.38, 0.8834], ["O", 0.8036, 0.5926, 0.3972], ["O", 0.0636, 0.4379, 0.441], ["O", 0.5644, 0.4208, 0.3821], ["O", 0.5018, 0.2928, 0.758], ["O", 0.0943, 0.3356, 0.07], ["Ba", 0.3152, 0.4266, 0.1191], ["Ba", 0.8765, 0.4446, 0.2542], ["O", 0.4987, 0.903, 0.4848], ["O", 0.3534, 0.1635, 0.606], ["O", 0.7203, 0.6471, 0.8336], ["O", 0.2222, 0.237, 0.1968], ["Ba", 0.2995, 0.0816, 0.0332], ["O", 0.1488, 0.9526, 0.9485], ["Ba", 0.595, 0.9253, 0.2772], ["Ba", 0.0476, 0.0426, 0.7733], ["P", 0.2594, 0.7314, 0.0314], ["Ba", 0.4225, 0.6022, 0.3651], ["O", 0.8864, 0.3137, 0.0362], ["O", 0.9845, 0.8885, 0.0726], ["O", 0.2711, 0.6356, 0.1086], ["O", 0.1925, 0.5966, 0.4947], ["Ba", 0.2894, 0.9976, 0.4685], ["O", 0.9543, 0.8387, 0.486], ["O", 0.4562, 0.7043, 0.5568], ["P", 0.2693, 0.1982, 0.6955], ["P", 0.1422, 0.5302, 0.3945], ["O", 0.6344, 0.7275, 0.0783]]}, "structure_after_r2scan": {"lattice_angstrom": [[12.22, -0.239, 0.445], [-0.239, 12.377, -0.587], [0.445, -0.587, 11.387]], "sites_fractional": [["P", 0.0132, 0.9792, 0.5305], ["P", 0.1034, 0.2379, 0.1405], ["O", 0.6835, 0.446, 0.7994], ["Ba", 0.6204, 0.3862, 0.58], ["Ba", 0.0149, 0.2468, 0.4927], ["O", 0.1, 0.9588, 0.6153], ["P", 0.6254, 0.328, 0.2735], ["Ba", 0.5045, 0.0912, 0.7137], ["O", 0.4488, 0.4875, 0.722], ["O", 0.5602, 0.873, 0.6662], ["P", 0.6047, 0.611, 0.1596], ["O", 0.8068, 0.5087, 0.6299], ["O", 0.0152, 0.256, 0.2413], ["Ba", 0.8527, 0.127, 0.1357], ["O", 0.5243, 0.3262, 0.2058], ["O", 0.1615, 0.2226, 0.658], ["O", 0.8449, 0.6577, 0.2516], ["P", 0.7059, 0.1732, 0.4207], ["O", 0.946, 0.4786, 0.0895], ["O", 0.0707, 0.0216, 0.4174], ["Ba", 0.9387, 0.7046, 0.6276], ["P", 0.4552, 0.8455, 0.5996], ["O", 0.2131, 0.5338, 0.3177], ["O", 0.7297, 0.3027, 0.1935], ["O", 0.3613, 0.7082, 0.9302], ["O", 0.6382, 0.6609, 0.2931], ["O", 0.343, 0.9818, 0.2278], ["O", 0.2773, 0.1532, 0.8079], ["Ba", 0.6288, 0.3384, 0.9878], ["O", 0.6842, 0.5246, 0.109], ["P", 0.7552, 0.714, 0.3332], ["O", 0.368, 0.927, 0.651], ["Ba", 0.5657, 0.7531, 0.8584], ["O", 0.5034, 0.9449, 0.9958], ["Ba", 0.0322, 0.7935, 0.2833], ["P", 0.4259, 0.3908, 0.7944], ["P", 0.9893, 0.3826, 0.0132], ["P", 0.5777, 0.045, 0.9805], ["O", 0.077, 0.1388, 0.0561], ["Ba", 0.8435, 0.6755, 0.0144], ["O", 0.9312, 0.0628, 0.5903], ["O", 0.7966, 0.8904, 0.7501], ["P", 0.9877, 0.4402, 0.7746], ["P", 0.3208, 0.8601, 0.218], ["Ba", 0.2638, 0.6022, 0.7245], ["P", 0.0674, 0.8262, 0.9371], ["O", 0.9947, 0.775, 0.8443], ["O", 0.4162, 0.4187, 0.9266], ["O", 0.4882, 0.5702, 0.1849], ["O", 0.6076, 0.2281, 0.361], ["O", 0.7977, 0.2597, 0.4343], ["O", 0.0331, 0.6246, 0.3986], ["O", 0.7379, 0.0713, 0.3424], ["O", 0.7396, 0.8638, 0.9651], ["O", 0.8786, 0.4996, 0.8342], ["O", 0.9562, 0.3343, 0.7119], ["P", 0.7731, 0.5245, 0.7609], ["Ba", 0.742, 0.9324, 0.536], ["O", 0.2607, 0.8358, 0.0931], ["O", 0.3055, 0.3458, 0.7531], ["P", 0.7753, 0.9426, 0.8743], ["O", 0.86, 0.0269, 0.9174], ["O", 0.4203, 0.7918, 0.2055], ["O", 0.2411, 0.8259, 0.3181], ["O", 0.057, 0.5238, 0.716], ["O", 0.7566, 0.8339, 0.3113], ["O", 0.5122, 0.1374, 0.9454], ["O", 0.1654, 0.7354, 0.9291], ["O", 0.6525, 0.1466, 0.5407], ["O", 0.6455, 0.0786, 0.0844], ["O", 0.6627, 0.0149, 0.8659], ["O", 0.0462, 0.4224, 0.8927], ["O", 0.7615, 0.6986, 0.462], ["O", 0.0689, 0.4414, 0.448], ["O", 0.6442, 0.4277, 0.3599], ["O", 0.5074, 0.3014, 0.7601], ["O", 0.0992, 0.345, 0.0647], ["Ba", 0.3172, 0.4395, 0.1366], ["Ba", 0.8751, 0.4597, 0.3174], ["O", 0.4789, 0.8616, 0.4663], ["O", 0.3598, 0.1862, 0.6035], ["O", 0.7529, 0.6425, 0.8036], ["O", 0.2219, 0.2408, 0.1702], ["Ba", 0.2887, 0.0564, 0.016], ["O", 0.1262, 0.9321, 0.914], ["Ba", 0.5962, 0.9106, 0.2123], ["Ba", 0.0388, 0.0978, 0.8073], ["P", 0.2605, 0.7192, 0.0134], ["Ba", 0.3838, 0.666, 0.3839], ["O", 0.9136, 0.2866, 0.9873], ["O", 0.0112, 0.8233, 0.061], ["O", 0.2296, 0.6315, 0.0903], ["O", 0.1896, 0.6085, 0.5252], ["Ba", 0.2791, 0.0086, 0.4779], ["O", 0.9493, 0.8713, 0.495], ["O", 0.4163, 0.7273, 0.6148], ["P", 0.2745, 0.2212, 0.7032], ["P", 0.1267, 0.5496, 0.423], ["O", 0.621, 0.7082, 0.0863]]}, "run_times": ["r²SCAN and HSE06 on the channel's crystal in our DFT code (8 atoms): 8 s on 16 vCPUs (Intel Xeon).", "melt, quench and vibrations of the glass with PET-MAD, 6 runs (99 atoms): 2,011 to 3,198 s each on 4 vCPUs (AMD EPYC).", "r²SCAN relaxation of the glass in our DFT code, 6 runs (99 atoms): 375 to 637 s each on 16 vCPUs (AMD EPYC, Intel Xeon).", "levels of the glass in our DFT code, once with HSE06 and twice with dielectric-dependent PBE0, 6 runs (99 atoms): 224 to 666 s each on 16 vCPUs (AMD EPYC, Intel Xeon).", "melt and quench of the insulator on the channel with PET-MAD, 10 runs (279 atoms): 1,314 to 1,644 s each on 16 vCPUs (AMD EPYC).", "r²SCAN relaxation of the stack in our DFT code, 10 runs (375 atoms): 294 to 731 s each on 16 vCPUs (Intel Xeon)."]}